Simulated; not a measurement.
{"formula": "Sc4BiSb2Se", "space_group": "P2/m", "property": "optical response and colour of a metal", "method": {"name": "r²SCAN", "program": "dft", "known_error": "In our tests on 21 metals, its reflectance near 633 nm missed the measured one by 4 percentage points in the median, but by 19 to 28 in copper, TiN and AuAl₂, and in an earlier test by 38 in VN."}, "notes": ["The spectrum is that of independent particles, without local fields or spin–orbit coupling. The free electrons' damping isn't calculated, but taken as 0.1 eV. The transitions between bands are smeared by 0.1 eV, and their lifetimes, which would smooth peaks and dips, are left out.", "A reflectance is a flat surface's at normal incidence, and the colour is that of its mirror reflection in daylight. They and ε are means over polarisations. The film is free-standing and has that mean ε, and the sunlight is AM1.5G. The sphere is far smaller than the wavelength, and a value for a range is a mean over photon energy.", "The lowest plasmon is taken as the first energy at which ε₁ rises through zero with an ε₂ under 2, or under 5 if that zero is sharp. The strongest peak of energy loss can lie far higher. Over 8 eV ε₁ often grazes zero, so the plasmon can be many eV wide, and another zero could have counted. Its energy hasn't been tested against measurement."], "values": {"unscreened_plasma_energy_of_free_electrons_eV": 3.37, "polarisation_of_plasmon_and_onset": "none, as they are those of the mean ε", "lowest_plasmon_eV": 15.95, "interband_onset_eV": null, "reflectance_percent": {"450 nm": 41, "550 nm": 40, "633 nm": 40, "650 nm": 40}, "permittivity_at_633_nm": {"ε1": 8.3, "ε2": 12}, "interband_ε2": {"0.5 eV": 6.4, "0.75 eV": 7.9, "1 eV": 9.4, "1.25 eV": 10, "1.5 eV": 11, "2 eV": 12, "3 eV": 12, "5 eV": 7.1}, "colour_CIELAB": {"L*": 70, "a*": 0, "b*": -1, "C*": 1}, "sunlight_absorbed_by_an_opaque_piece_percent": 59, "daylight_through_a_10_nm_film_percent": 33, "width_of_hyperbolic_range_eV": 0.0, "absorption_of_a_small_sphere_in_water_um2_per_um3": {"400 to 700 nm": 13, "700 to 1350 nm": 6.2}, "mean_interband_ε2_from_800_to_2500_nm": 9.2}, "structure": {"cell": {"a": 7.125, "b": 4.111, "c": 7.134, "beta": 109.38}, "sites": [["Sc", "2m", 0.2473, 0, 0.7426], ["Sc", "2n", 0.2513, 0.5, 0.2582], ["Bi", "1a", 0, 0, 0], ["Sb", "1e", 0.5, 0.5, 0], ["Sb", "1g", 0.5, 0, 0.5], ["Se", "1f", 0, 0.5, 0.5]], "relaxed_in": "r²SCAN", "starting_structure": "a calculated one from the Alexandria database"}, "ground_state": {"method": "r²SCAN", "program": "dft", "energy_above_hull_meV_per_atom": 33, "magnetic_order": "none"}, "notes_on_the_results": {"notes": ["The mean ε₁ first rises through zero at 0.77 eV, but with an ε₂ of 11 that is too damped to count as a plasmon. The lowest zero that is sharp, or has little loss, is the plasmon at 15.95 eV.", "Up to 8 eV, the mean ε₂ of the transitions between bands has a local peak of 13 at 2.6 eV. It is already over 1 at 0.3 eV, the lowest energy that is looked at, so no onset is given. A clear window, in which it stays under 1 just above the plasmon, is looked for only where the plasmon lies under 5 eV.", "At 633 nm, depending on the polarisation, the reflectance runs from 39 to 41%, a contrast of 2 points.", "Between 0.5 and 5 eV, a small sphere of it in water absorbs with its most prominent peak at 0.74 eV, where its cross-section for each volume is 7.5 μm² per μm³ and ε is −2.7 + 8.0i for the polarisation that absorbs most. By 5 eV that cross-section has risen further, to 62. The sphere's plasmon needs ε₁ near −3.5 and a small ε₂.", "From 5.00 eV to 5.80 eV, ε₁ is negative for one polarisation and positive for another, and that is the widest of several such stretches. But to count as hyperbolic it has to be larger in size than ε₂ in both, and no such range is 0.05 eV wide. Within that stretch it comes nearest at 5.28 eV, where ε is −0.27 + 7.0i at 23° from c and 0.31 + 6.9i at 42° from a."]}, "run_times": {"this_property": ["r²SCAN single point with independent-particle optics (8 atoms, 324 k-points, 129 bands, k·p interpolation between the k-points): 2.8 min on 4 vCPUs (AMD EPYC)."]}}